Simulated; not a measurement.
{"formula": "Ba3NdRu2O9", "space_group": "P6_3/mmc", "property": "Bader charges", "method": {"name": "r²SCAN, with Bader's analysis of the density", "program": "our DFT code", "known_error": "In our tests on ten compounds of lanthanides with 4f in the core, our DFT code's charge on the lanthanide was 0.03 to 0.08 e higher than VASP's, and no other element's differed by more."}, "notes": ["A Bader charge is not an oxidation state: in a salt it's usually smaller, and in an alloy it also counts how the atoms share the space.", "Our own script averages the atoms' charges, and gives any maximum of the density on a bond between two like atoms of a non-metal or metalloid to those atoms.", "The remaining notes are on the crystal's structure and ground state.", "Nd is calculated as trivalent, with its 4f electrons held in the core, so their moment and levels are left out. Its PAW file is pslibrary's, regenerated with an added f projector that was set by agreement with VASP.", "r²SCAN can choose the wrong magnetic order, or give one to a crystal that really has none."], "caution": "The crystal's structure or ground state is in some doubt; see the notes after the results.", "structure": {"cell": {"a": 5.954, "c": 14.896}, "sites": [["Ba", "2b", 0, 0, 0.25], ["Ba", "4f", "1/3", "2/3", 0.1075], ["Nd", "2a", 0, 0, 0], ["Ru", "4f", "1/3", "2/3", 0.6642], ["O", "6h", 0.5106, 0.0212, 0.25], ["O", "12k", 0.1775, 0.355, 0.594]], "relaxed_in": "r²SCAN", "starting_structure": "a measured one from the Crystallography Open Database"}, "values": {"mean_charges_e": {"Ba": 1.61, "Nd": 2.16, "Ru": 1.94, "O": -1.21}, "mean_basin_volumes_Å3": {"Ba": 23.5, "Nd": 15.7, "Ru": 9.9, "O": 13.6}}, "ground_state": {"method": "r²SCAN", "program": "our DFT code", "energy_above_hull_meV_per_atom": 0, "magnetic_order_without_4f_moments": "antiferromagnetic"}, "notes_on_the_results": {"notes": ["The remaining notes are on the crystal's structure and ground state.", "Without a U, the gap in r²SCAN of a compound with moments on an open d shell can be several times too narrow.", "The ground state leaves out spin–orbit coupling, which is strong on Ru, and can change or remove the moments, and with them the order and any gap."]}, "run_times": {"this_property": ["Our DFT code, r²SCAN single point with Bader charges (60 atoms, 72 k-points, spin-polarised): 3.6 min on 16 vCPUs (AMD EPYC)."]}}